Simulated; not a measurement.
{"formula": "Y2Ag5F12", "space_group": "C2/m", "property": "band gap and magnetic moments under pressure", "method": {"name": "r²SCAN, from cells of slightly less and more volume with the shape and atoms relaxed, at 0 K", "program": "dft", "known_error": "In our tests of r²SCAN on nine mostly stiff crystals without moments, the gap's dE/d ln V was on average 1.0 eV from the measured one and its dE/dP 7 meV per GPa, though a soft crystal's error per GPa can be many times that, and those tests say nothing of a magnet's slopes."}, "notes": ["The remaining notes are on the crystal's structure and ground state.", "r²SCAN can choose the wrong magnetic order, or give one to a crystal that really has none."], "caution": "Some of these results are doubtful; see the notes after them.", "values": {"gap_slope_with_pressure_meV_per_GPa": null, "gap_slope_with_log_volume_eV": null, "least_direct_gap_slope_with_log_volume_eV": null, "log_moment_slope_with_log_volume": null, "hydrostatic_bulk_modulus_GPa": null}, "structure": {"cell": {"a": 10.252, "b": 6.998, "c": 8.342, "beta": 89.07}, "sites": [["Ag", "2a", 0, 0, 0], ["Ag", "4i", 0.2629, 0, 0.8428], ["Ag", "4i", 0.2975, 0, 0.1685], ["Y", "4h", 0, 0.2449, 0.5], ["F", "4i", 0.105, 0, 0.3979], ["F", "4i", 0.4021, 0, 0.6023], ["F", "8j", 0.126, 0.2191, 0.0837], ["F", "8j", 0.1352, 0.2292, 0.6928]], "relaxed_in": "r²SCAN", "starting_structure": "a calculated one from the Alexandria database"}, "ground_state": {"method": "r²SCAN", "program": "dft", "energy_above_hull_meV_per_atom": 125, "band_gap_eV": 0.7, "magnetic_order": "antiferromagnetic"}, "notes_on_the_results": {"notes": ["Under pressure the cell has a strain that costs next to nothing, so no slope is given.", "A small strain leads to a lower energy, so the structure may be unstable, and these results are for it with its symmetry kept.", "The remaining notes are on the crystal's structure and ground state.", "Without a U, the gap in r²SCAN of a compound with moments on an open d shell can be several times too narrow."]}, "run_times": {"this_property": ["r²SCAN relaxation in a fixed cell, 7 runs (38 atoms, 72 k-points, spin-polarised): from 2.2 min (5 steps) to 8.0 min (16 steps) on 16 vCPUs, summing to 45 min."]}}